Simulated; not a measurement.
{"title": "The residual resistivity of amorphous Sc80Al20", "composition, at.%": {"Sc": 80.0, "Al": 20.0}, "series": ["The residual resistivity of amorphous Sc–Al"], "method": "The Kubo–Greenwood formula, summed by our own script on the levels and velocities of plane-wave PAW DFT in VASP 6.6.1, in r²SCAN, PBEsol and LDA, all on structures that PBEsol relaxed at 400 eV on 2×2×2 k-points. Each method has one self-consistent run on each cell, on 8 other inequivalent k-points, at 400 eV, with a Gaussian smearing of 0.1 eV and the PBE PAW datasets Al and Sc_sv. The runs have no spin, and no moments were tried. A periodic cell conducts perfectly by itself, so each one's conductivity, as a mean over directions, was summed with an added scattering rate η of 0.1 to 0.5 eV (a Lorentzian's half width), and fitted to 1/(ρ + aη) + cη. The result is the cells' mean ρ, and the extrapolation is our own. The atoms are at rest, so it leaves out phonons, as well as grain boundaries, surfaces, spin–orbit coupling and localisation beyond the cell.", "structures found by": "Three glasses of 140 atoms in a cube were quenched on the learned potential PET-MAD-XS, which has no spin, with every mass set to 40 u. Each random packing was held at 3200 K for 4 ps, cooled to 960 K at a fixed volume, in 5 or 20 ps, and then further at zero pressure. The learned potential PET-MAD relaxed its atoms, and PBEsol then relaxed those and its volume. That is a far faster quench than any real one, and a deposited film may be less dense, differently ordered, partly crystalline or of several phases.", "our tests": "We haven't tested the size of the glass's cell, or the speed of its quench.", "lab check": "This method missed its lab check on glasses. r²SCAN (or PBEsol, for one with moments) was off by a factor of 1.5 on average, where our limit for passing is 1.35, against the measured resistivities of 14 amorphous alloys of transition metals with Si, Al or N. It was too low for 12 of them, and sevenfold too low for the richest in Si. It also put two of Ti with Si in the wrong order, among three pairs that differ only in composition. All were of two elements, only one had N, and none had Cu, Ru, Rh, Ir, B, C, O or two transition metals.", "results": {"r²SCAN": {"the residual resistivity, in µΩ·cm": 233, "the same from each cell alone, µΩ·cm": [240, 231, 227], "the same from η of 0.2 to 0.6 eV, µΩ·cm": 229, "states at the Fermi level, per eV and atom": 1.2}, "PBEsol": {"the residual resistivity, in µΩ·cm": 214, "the same from each cell alone, µΩ·cm": [221, 212, 209], "the same from η of 0.2 to 0.6 eV, µΩ·cm": 212, "states at the Fermi level, per eV and atom": 1.4}, "LDA": {"the residual resistivity, in µΩ·cm": 209, "the same from each cell alone, µΩ·cm": [216, 207, 204], "the same from η of 0.2 to 0.6 eV, µΩ·cm": 207, "states at the Fermi level, per eV and atom": 1.4}}, "the methods' range, as % of their mean": 11, "each element's rough share of the states at the Fermi level within the atoms' spheres, in r²SCAN, %": {"Sc": 98, "Al": 2}, "the relaxed cells, in PBEsol": {"density, g/cm³": 3.09, "shortest and typical distance from an atom of the first element to the nearest of the second, Å": {"Al–Al": [2.56, 2.82], "Al–Sc": [2.73, 2.83], "Sc–Sc": [2.8, 2.99]}}, "the first cell": {"vectors, Å": [[14.59, 0.0, 0.0], [0.0, 14.59, 0.0], [0.0, 0.0, 14.59]], "atoms, Å": [["Al", 5.06, 12.54, 4.33], ["Al", 2.03, 14.53, 12.07], ["Al", 14.24, 1.89, 0.96], ["Al", 14.21, 14.23, 10.79], ["Al", 7.82, 14.2, 7.87], ["Al", 2.87, 5.64, 7.38], ["Al", 2.9, 8.5, 7.38], ["Al", 12.41, 11.93, 12.39], ["Al", 8.89, 5.21, 2.42], ["Al", 6.43, 1.85, 12.26], ["Al", 3.81, 11.28, 12.29], ["Al", 7.16, 6.05, 9.98], ["Al", 0.68, 12.75, 1.76], ["Al", 4.97, 3.78, 4.85], ["Al", 3.27, 5.94, 12.07], ["Al", 7.59, 6.09, 14.46], ["Al", 10.03, 7.09, 9.65], ["Al", 13.39, 14.51, 4.92], ["Al", 8.76, 9.96, 3.21], ["Al", 3.01, 11.32, 7.4], ["Al", 1.29, 3.4, 2.21], ["Al", 7.0, 8.89, 5.03], ["Al", 2.96, 14.48, 7.47], ["Al", 10.26, 2.75, 10.0], ["Al", 4.56, 3.58, 0.07], ["Al", 10.95, 9.9, 13.72], ["Al", 3.81, 14.1, 2.25], ["Al", 6.73, 8.79, 0.12], ["Sc", 7.53, 7.23, 7.27], ["Sc", 3.4, 12.97, 9.91], ["Sc", 7.55, 5.15, 5.02], ["Sc", 12.23, 4.14, 12.0], ["Sc", 7.72, 9.12, 9.94], ["Sc", 1.12, 10.32, 14.5], ["Sc", 11.43, 9.7, 2.37], ["Sc", 13.21, 7.38, 9.99], ["Sc", 0.16, 6.11, 2.64], ["Sc", 4.02, 2.42, 2.58], ["Sc", 4.02, 4.27, 9.82], ["Sc", 10.37, 4.94, 14.4], ["Sc", 0.45, 3.98, 7.75], ["Sc", 7.85, 11.52, 5.67], ["Sc", 3.88, 9.98, 9.82], ["Sc", 10.59, 1.16, 4.28], ["Sc", 7.0, 13.65, 2.35], ["Sc", 6.94, 7.45, 2.63], ["Sc", 7.66, 3.21, 0.25], ["Sc", 9.47, 9.25, 7.51], ["Sc", 3.01, 11.31, 2.6], ["Sc", 11.64, 6.27, 2.67], ["Sc", 14.59, 6.47, 12.63], ["Sc", 13.15, 2.12, 9.87], ["Sc", 9.63, 7.58, 4.57], ["Sc", 1.78, 12.94, 5.15], ["Sc", 7.35, 3.03, 9.77], ["Sc", 8.09, 0.05, 10.62], ["Sc", 1.82, 7.06, 9.76], ["Sc", 11.44, 14.58, 11.7], ["Sc", 3.81, 8.28, 2.61], ["Sc", 13.43, 5.24, 5.28], ["Sc", 5.52, 0.92, 0.28], ["Sc", 9.4, 11.95, 8.63], ["Sc", 5.46, 7.95, 11.92], ["Sc", 7.58, 2.38, 3.48], ["Sc", 12.63, 14.44, 2.09], ["Sc", 12.63, 9.41, 7.75], ["Sc", 13.58, 2.64, 3.77], ["Sc", 7.84, 14.35, 5.07], ["Sc", 5.38, 12.35, 0.39], ["Sc", 4.74, 6.56, 0.02], ["Sc", 14.13, 13.94, 13.83], ["Sc", 6.07, 10.42, 2.62], ["Sc", 9.12, 5.0, 11.7], ["Sc", 10.49, 4.32, 4.98], ["Sc", 8.52, 11.09, 0.55], ["Sc", 6.48, 12.15, 9.84], ["Sc", 13.38, 0.02, 7.89], ["Sc", 4.79, 7.18, 9.03], ["Sc", 10.99, 9.63, 10.6], ["Sc", 3.54, 2.41, 12.13], ["Sc", 12.17, 4.81, 8.97], ["Sc", 12.32, 2.56, 6.72], ["Sc", 0.09, 2.15, 12.64], ["Sc", 0.91, 1.39, 6.15], ["Sc", 11.07, 3.27, 2.15], ["Sc", 6.64, 10.77, 12.58], ["Sc", 13.2, 7.94, 0.46], ["Sc", 10.57, 0.18, 8.87], ["Sc", 6.0, 4.74, 12.37], ["Sc", 13.0, 8.28, 4.75], ["Sc", 13.44, 4.59, 0.37], ["Sc", 9.57, 7.96, 0.92], ["Sc", 13.67, 9.39, 12.21], ["Sc", 0.81, 4.36, 10.72], ["Sc", 1.21, 0.6, 3.11], ["Sc", 13.41, 11.8, 3.7], ["Sc", 13.5, 12.03, 6.56], ["Sc", 9.38, 0.84, 1.4], ["Sc", 11.31, 6.78, 6.98], ["Sc", 11.46, 7.15, 12.52], ["Sc", 0.9, 12.79, 8.54], ["Sc", 13.08, 11.34, 0.56], ["Sc", 0.96, 10.03, 5.8], ["Sc", 6.4, 1.92, 6.64], ["Sc", 2.64, 12.91, 14.29], ["Sc", 2.36, 1.3, 0.19], ["Sc", 1.93, 4.08, 4.94], ["Sc", 4.16, 9.89, 5.14], ["Sc", 3.2, 5.45, 2.53], ["Sc", 1.89, 4.38, 14.12], ["Sc", 3.46, 2.75, 7.29], ["Sc", 10.79, 13.18, 14.47], ["Sc", 8.56, 8.13, 12.6], ["Sc", 4.89, 6.79, 5.3], ["Sc", 7.87, 13.94, 13.73], ["Sc", 2.25, 8.79, 12.16], ["Sc", 11.82, 1.84, 14.2], ["Sc", 9.5, 12.01, 11.8], ["Sc", 1.65, 1.41, 9.56], ["Sc", 0.69, 9.85, 9.25], ["Sc", 10.01, 12.64, 3.07], ["Sc", 0.52, 9.31, 2.69], ["Sc", 5.91, 4.74, 7.5], ["Sc", 12.56, 12.13, 9.56], ["Sc", 5.03, 13.88, 12.24], ["Sc", 9.28, 2.03, 12.61], ["Sc", 4.11, 0.63, 4.95], ["Sc", 1.88, 7.27, 4.88], ["Sc", 5.32, 13.06, 7.12], ["Sc", 5.94, 9.92, 7.59], ["Sc", 1.81, 7.43, 0.41], ["Sc", 9.15, 4.81, 8.02], ["Sc", 6.05, 4.76, 2.23], ["Sc", 9.24, 2.01, 6.94], ["Sc", 10.91, 10.48, 5.25], ["Sc", 5.04, 0.96, 9.44], ["Sc", 10.78, 13.42, 6.15], ["Sc", 0.92, 11.85, 11.73], ["Sc", 4.06, 9.7, 14.58], ["Sc", 0.05, 7.11, 7.31]]}, "notes_on_the_results": {"doubts": ["A glass began to crystallise in its first quench, and was cooled again faster."]}, "run_times": ["melting and quenching, on the learned potential PET-MAD-XS, 3 runs (140 atoms): 741 to 870 s each on 4 vCPUs (AMD EPYC).", "relaxations with the learned potential PET-MAD, and not DFT, 3 runs (140 atoms): 52 to 164 s each on 4 vCPUs (AMD EPYC).", "PBEsol relaxation, in VASP, 6 runs (140 atoms): 591 to 8,593 s each on 32 vCPUs (AMD EPYC).", "r²SCAN single point with optical matrix elements, in VASP, 3 runs (140 atoms): 2,558 to 4,281 s each on 32 vCPUs (AMD EPYC, Intel Xeon).", "PBEsol single point with optical matrix elements, in VASP, 3 runs (140 atoms): 2,158 to 3,000 s each on 32 vCPUs (AMD EPYC, Intel Xeon).", "LDA single point with optical matrix elements, in VASP, 3 runs (140 atoms): 1,994 to 2,366 s each on 32 vCPUs (AMD EPYC, Intel Xeon)."]}